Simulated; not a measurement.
{"formula": "Sr2CrReO6", "space_group": "Fm-3m", "property": "magnetic ground state among collinear orders", "method": {"name": "r²SCAN+U (U = 1 eV on Cr)", "program": "dft", "known_error": "On oxides and halides with a U in our tests, it told rightly whether a magnet has a net moment or is an antiferromagnet in 158 of 184, missed measured ordered moments by 0.3 μB on average, and gave an order to 10 of 11 that really have none. Its competing phases and elements may have used one too. Put on one zero, their energies agreed within 0.13 meV per atom in nine of ten, but about one magnetic run in fifty ended in another state."}, "notes": ["The moments are spins alone, and a site's is that within a sphere whose radius is about 0.4 of its atom's shortest bond. That holds only a third to three quarters of a 4d or 5d ion's spin.", "The values with spin–orbit coupling rest on a further run, with no atom moved and the spins started along c. All the others leave it out.", "The magnetic orders were compared without spin–orbit coupling, which is strong on Re, and can change which is lowest."], "caution": "Some of these results are doubtful; see the notes after them.", "values": {"magnetic_order": "ferrimagnetic", "kind_of_order_is_decided_in_this_method": true, "net_moment_μB_per_formula_unit": 1.0, "magnetisation_T": 0.098, "site_moments_μB": {"Cr": 2.25, "Re": -0.85}, "spin_polarisation_at_fermi_level_percent": -100, "whole_band_gap_of_the_insulating_spin_eV": 2.52, "with_spin_orbit": {"sizes_of_spin_moments_μB": {"Cr": 2.25, "Re": 0.82}, "net_spin_moment_μB_per_formula_unit": 1.06}, "without_it_on_the_same_k_points": {"sizes_of_spin_moments_μB": {"Cr": 2.25, "Re": 0.85}, "net_spin_moment_μB_per_formula_unit": 1.0}, "list_of_orders": [{"order": "the ground state's order (spins opposed in all of the Cr–Re pairs at 3.91 Å)", "energy_meV_per_magnetic_atom": 0}, {"order": "spins opposed in 2/3 of the Cr–Re pairs at 3.91 Å", "energy_meV_per_magnetic_atom": 128}, {"order": "spins opposed in half of the Cr–Re pairs at 3.91 Å", "energy_meV_per_magnetic_atom": 165}, {"order": "spins opposed in 1/3 of the Cr–Re pairs at 3.91 Å", "energy_meV_per_magnetic_atom": 195}]}, "measured": ["Measured on Sr2CrReO6 (Fm-3m): saturation moment per atom 0.129 μB (film, magnetometry)."], "structure": {"cell": {"a": 7.818}, "sites": [["Sr", "8c", 0.25, 0.25, 0.25], ["Cr", "4a", 0, 0, 0], ["Re", "4b", 0.5, 0.5, 0.5], ["O", "24e", 0.2508, 0, 0]], "relaxed_in": "r²SCAN+U (U = 1 eV on Cr)", "starting_structure": "a calculated one from the Materials Cloud three-dimensional crystals database, as copied in the data set Massive Atomic Diversity"}, "ground_state": {"method": "r²SCAN+U", "program": "dft", "energy_above_hull_meV_per_atom": 0}, "notes_on_the_results": {"notes": ["By their coarse meshes of k-points, the list's energies can be several meV off.", "The polarisation is averaged over about 0.1 eV, and is negative since it favours the minority spin.", "Spins are opposed in all of the Cr–Re pairs at 3.91 Å and in none of the Cr–Cr pairs at 5.53 Å. The pairs that O bridges at over 140° are Cr–O–Re at 3.91 Å (180°), all opposed.", "This is the lowest state found from seven collinear starts. The list's distances and energies, per Cr or Re atom, are from rougher runs with fewer k-points, on the structure relaxed from parallel spins. Some spins of a parallel start turned over by themselves, so there is no relaxed parallel state to compare with. The list leaves out further states, from +224 up.", "The electrons with a U may settle in several states, and this is the lowest that a search found in this cell.", "It is a half-metal, with its gap in the majority spin.", "The crystal comes out as a metal with its U, which suits insulators: a U favours moments, and an order of charges or orbitals that would open a gap can be missed."]}}